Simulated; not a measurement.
{"formula": "MnAl", "space_group": "P4/nmm", "property": "electric field gradients and quadrupole couplings", "method": {"name": "r²SCAN", "program": "dft", "known_error": "In our tests on 74 crystals, none a known magnet or with a U, 83 quadrupole couplings lay typically 10% from the measured ones, but small ones can be far off, and in four salts with nearly degenerate d orbitals Fe's Mössbauer splittings were mostly 1.6 to 3 times too large."}, "notes": ["The gradients are for atoms at rest. Vzz is the tensor's principal value of largest size. A coupling is the size of eQVzz/h, for the isotope's tabulated quadrupole moment Q (Stone, IAEA, INDC(NDS)-0833, 2021).", "The gradients are those of the magnetic state, whose order, uneven filling of the orbitals or slight distortion can give a site a gradient or an asymmetry that the structure's symmetry forbids. Where it makes a site's atoms differ, the largest is given. An NQR line leaves out the hyperfine field of that order, which would split it.", "The remaining notes are on the crystal's structure and ground state.", "r²SCAN can give a metal moments that are too large, or that the real one lacks, and can choose the wrong order.", "r²SCAN's large moments on Mn made several metals' volumes over 5% too large in our tests."], "caution": "Some of these results are doubtful; see the notes after them.", "structure": {"origin_choice": 2, "cell": {"a": 3.153, "c": 5.702}, "sites": [["Mn", "2c", 0.25, 0.25, 0.1204], ["Al", "2c", 0.25, 0.25, 0.6392]], "relaxed_in": "r²SCAN", "starting_structure": "a calculated one from the Alexandria database"}, "values": {"sites": {"Mn": {"Vzz_1e21_V_per_m2": 1.0, "asymmetry": 0.62, "isotope": "55Mn", "quadrupole_coupling_size_MHz": 7.99, "highest_NQR_line_MHz": 2.25}, "Al": {"Vzz_1e21_V_per_m2": -1.4, "asymmetry": 0.15, "Vzz_axis": "along c (towards a neighbouring Mn)", "isotope": "27Al", "quadrupole_coupling_size_MHz": 4.95, "highest_NQR_line_MHz": 1.48}}}, "ground_state": {"method": "r²SCAN", "program": "dft", "energy_above_hull_meV_per_atom": 169, "magnetic_order": "antiferromagnetic"}, "notes_on_the_results": {"notes": ["By Löwdin's projections, Al's p orbital along the axis of Vzz holds 0.92 electrons, and the two across it 0.77 each on average. These counts move charge from anions to cations, so they compare only between sites with like neighbours, and to about 0.03 electron. In our tests an imbalance of under 0.2 electron followed the gradient poorly.", "At Mn, a coarser mesh of k-points may change the gradient by up to a quarter, or by 0.04 × 10²¹ V/m² where it is small.", "The remaining notes are on the crystal's structure and ground state.", "The crystal lies 169 meV per atom above another structure of this formula, one from the Materials Project in space group P4/mmm.", "In its magnetic order, a distortion strains the crystal by up to 1.3% and shifts atoms by up to 0.05 Å, which is averaged out in the structure that is given."]}, "run_times": {"this_property": ["r²SCAN single point with electric field gradients, 2 runs (8 atoms, spin-polarised): 42 s (1,568 k-points) and 59 s (3,420 k-points) on 16 vCPUs (Intel Xeon).", "r²SCAN single point (8 atoms, 792 k-points, spin-polarised): 37 s on 16 vCPUs (Intel Xeon).", "Together these used 37 vCPU-minutes."]}}